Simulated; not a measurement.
{"formula": "LaB2O4F", "space_group": "Pbca", "property": "dielectric response", "method": {"name": "r²SCAN perturbation theory, at 0 K", "program": "dft", "known_error": "In our tests against measurements, in r²SCAN, electronic permittivities of main-group and closed-shell compounds were typically 4% too high (65 crystals), and static ones under 20 were 4% off (85, mostly measured at room temperature)."}, "notes": ["The indices and the reflectance, at normal incidence, hold well below the gap and above the vibrations, and the polarisability is by Clausius and Mossotti's relation. A single permittivity is a mean over directions, and the single index and the reflectance follow from the mean electronic permittivity. The principal indices are listed lowest first, and the birefringence is their spread.", "Tensors have x along a and y in the plane of a and b, and a Born tensor is that of the atom at its site's listed position, with a row for each direction of the field. An element's sites are numbered in the structure's order.", "The listed frequencies are harmonic, at Γ and transverse, with each degenerate set given once. Stability away from Γ wasn't calculated.", "The remaining notes are on the crystal's structure and ground state.", "The gap in r²SCAN is typically 20 to 30% too narrow, by our tests."], "structure": {"cell": {"a": 7.324, "b": 8.245, "c": 12.676}, "sites": [["La", "8c", 0.2479, 0.1134, 0.0234], ["B", "8c", 0.1543, 0.66, 0.3274], ["B", "8c", 0.2392, 0.5899, 0.7286], ["O", "8c", 0.0732, 0.6032, 0.4139], ["O", "8c", 0.1907, 0.6729, 0.8202], ["O", "8c", 0.2063, 0.5702, 0.2407], ["O", "8c", 0.2281, 0.6435, 0.6305], ["F", "8c", 0.0689, 0.1342, 0.4505]], "relaxed_in": "r²SCAN", "starting_structure": "a calculated one from the Materials Project"}, "values": {"static_permittivity": 10.0, "electronic_permittivity": 2.95, "ionic_permittivity": 7.09, "refractive_index": 1.72, "principal_refractive_indices": [1.644, 1.751, 1.752], "birefringence": 0.108, "reflectance_below_the_gap": 0.07, "electronic_polarisability_Å3_per_formula_unit": 8.99, "static_permittivity_tensor": [[9.19, 0, 0], [0, 12.7, 0], [0, 0, 8.26]], "electronic_permittivity_tensor": [[2.7, 0, 0], [0, 3.07, 0], [0, 0, 3.07]], "born_charges_e": [{"site": "La", "mean": 4.15, "tensor": [[4.14, -0.03, -0.06], [0.1, 4.38, 0.03], [-0.15, 0.14, 3.93]]}, {"site": "B1", "mean": 2.34, "tensor": [[1.43, 0.32, -0.83], [0.22, 2.79, 0.25], [-0.84, -0.07, 2.81]]}, {"site": "B2", "mean": 2.24, "tensor": [[1.0, -0.5, -0.17], [-0.61, 2.56, 0.16], [-0.15, -0.23, 3.17]]}, {"site": "O1", "mean": -1.96, "tensor": [[-2.1, -0.13, 0.54], [-0.03, -1.62, 0.3], [0.41, 0.45, -2.16]]}, {"site": "O2", "mean": -1.73, "tensor": [[-0.79, 0.4, 0.24], [0.51, -2.25, -0.54], [0.32, -0.54, -2.15]]}, {"site": "O3", "mean": -1.72, "tensor": [[-0.8, 0.4, 0.39], [0.42, -2.3, -0.64], [0.44, -0.75, -2.05]]}, {"site": "O4", "mean": -1.91, "tensor": [[-0.9, -0.03, 0.02], [0.01, -2.23, 0.31], [0.01, 0.41, -2.61]]}, {"site": "F", "mean": -1.42, "tensor": [[-1.98, -0.02, 0.05], [-0.03, -1.34, -0.02], [-0.1, -0.01, -0.93]]}], "infrared_active_frequencies_cm-1": [75, 82, 83, 92, 102, 104, 112, 127, 135, 136, 141, 144, 149, 157, 163, 166, 169, 171, 188, 191, 209, 213, 222, 234, 238, 255, 257, 260, 273, 274, 327, 343, 385, 390, 394, 412, 412, 443, 484, 528, 565, 641, 645, 646, 662, 669, 670, 677, 681, 716, 727, 748, 752, 900, 929, 1082, 1082, 1193, 1194, 1220, 1225, 1271, 1343, 1409, 1409, 1414, 1451, 1456, 1476], "permittivity_that_each_adds": [0.08, 0.01, 0.0, 0.02, 0.16, 0.0, 0.78, 0.02, 0.02, 0.04, 2.07, 0.02, 0.02, 0.11, 0.34, 0.08, 0.01, 0.01, 0.0, 0.04, 0.06, 1.14, 0.19, 0.26, 0.11, 0.0, 0.02, 0.02, 0.02, 0.5, 0.06, 0.02, 0.02, 0.0, 0.0, 0.0, 0.07, 0.0, 0.01, 0.0, 0.0, 0.06, 0.0, 0.0, 0.01, 0.02, 0.03, 0.06, 0.0, 0.02, 0.0, 0.0, 0.02, 0.0, 0.0, 0.03, 0.0, 0.0, 0.18, 0.01, 0.02, 0.01, 0.02, 0.0, 0.01, 0.2, 0.0, 0.03, 0.01], "other_optical_frequencies_cm-1": [35, 64, 74, 74, 83, 90, 91, 91, 92, 103, 105, 108, 110, 113, 117, 118, 128, 137, 138, 139, 144, 147, 150, 155, 159, 161, 162, 167, 173, 177, 183, 185, 190, 192, 196, 198, 200, 201, 209, 219, 227, 229, 229, 242, 247, 249, 254, 260, 262, 265, 270, 271, 285, 287, 290, 320, 341, 345, 353, 356, 356, 363, 398, 402, 436, 440, 448, 490, 495, 498, 523, 530, 533, 560, 562, 565, 641, 645, 645, 664, 666, 667, 670, 670, 679, 683, 714, 722, 724, 727, 746, 751, 901, 903, 904, 924, 926, 930, 1082, 1083, 1193, 1194, 1220, 1225, 1247, 1248, 1288, 1320, 1324, 1333, 1388, 1410, 1422, 1435, 1445, 1448, 1454, 1457, 1476, 1583], "highest_polar_longitudinal_frequency_cm-1": 1582}, "ground_state": {"method": "r²SCAN", "program": "dft", "energy_above_hull_meV_per_atom": 17, "magnetic_order": "none"}, "notes_on_the_results": {"notes": ["Of the 7.09 that the ions add to the mean permittivity, 2.07 comes from the vibration at 141 cm⁻¹ (kinetic energy 39% La, 29% F and 25% O), 1.14 from that at 213 cm⁻¹ (49% F, 32% La and 17% O) and 0.78 from that at 112 cm⁻¹ (50% O, 24% F and 18% La). The lowest vibration that adds 0.1 or more is at 102 cm⁻¹ (48% O and 34% La), and adds 0.16. The polar vibrations' mean frequency, weighted by what each adds and taken over inverse squares, is 164 cm⁻¹. That leaves out those under 92 cm⁻¹, which together add only 0.09.", "The lowest optical vibration's kinetic energy is 69% La and 20% O, and the highest one's 69% B and 31% O.", "The structure's symmetry forbids piezoelectricity."]}, "run_times": {"this_property": ["r²SCAN DFPT Γ-point phonons, permittivity and Born charges with their ground state (64 atoms, 18 k-points, further k-points of its own for the field's response): 4.5 min on 16 vCPUs (AMD EPYC)."]}}